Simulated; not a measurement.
{"formula": "KIrBeH6", "space_group": "P312", "property": "band gap", "method": {"name": "HSE06, without phonons or spin–orbit coupling, but for the values that name the coupling", "program": "dft", "known_error": "In our tests on nine compounds of Pd, Pt or Ir without moments, none an oxide, fluoride or chloride, HSE06 missed the measured gap by 0.3 eV on average, either way."}, "notes": ["If this gap lies between the filled and the empty d levels of Ir, excitations within that shell can absorb light far below it.", "HSE06's band edges were sought on its k-mesh, at points where the ground state's bands lie at or near their edges, and where its own levels pointed to a narrower gap. So a place that symmetry doesn't fix is usually taken from those bands, and is only rough.", "The change that spin–orbit coupling makes to the gap is from HSE06 made self-consistent with it.", "Coordinates of k are in the reciprocal axes of the conventional cell."], "values": {"band_gap_eV": 3.44, "gap_type": "indirect", "valence_top_at": "near k = (0, 0, 0.32)", "conduction_bottom_at": "near k = (0.33, 0.33, 0.42)", "least_direct_gap_eV": 4.17, "least_direct_gap_at": "near k = (0.33, 0.33, 0.4)", "band_gap_with_spin_orbit_eV": 3.23, "least_direct_gap_with_spin_orbit_eV": 3.75}, "structure": {"cell": {"a": 4.317, "c": 5.855}, "sites": [["K", "1a", 0, 0, 0], ["Ir", "1d", "1/3", "2/3", 0.5], ["Be", "1f", "2/3", "1/3", 0.5], ["H", "6l", 0.0144, 0.3562, 0.3383]], "relaxed_in": "r²SCAN", "starting_structure": "a calculated one from the Alexandria database"}, "ground_state": {"method": "r²SCAN", "program": "dft", "energy_above_hull_meV_per_atom": 40, "band_gap_eV": 2.75, "band_gap_with_spin_orbit_eV": 2.57, "magnetic_order": "none"}, "run_times": {"this_property": ["HSE06 single point with band energies, 2 runs (9 atoms): 9 s (48 k-points, bands at 3 k-points) and 10 s (108 k-points, bands at 4 k-points) on 16 vCPUs (Intel Xeon).", "HSE06+SOC single point with band energies (9 atoms, 48 k-points, bands at 3 k-points): 57 s on 16 vCPUs (Intel Xeon).", "Together these used 20 vCPU-minutes."]}}